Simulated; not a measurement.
{"formula": "Tl3Br7F", "space_group": "Cm", "property": "relaxed structure and formation energy", "method": {"name": "r²SCAN+rVV10", "program": "our DFT code", "known_error": "On layered crystals in our tests, it missed measured formation enthalpies by 0.08 eV per atom and volumes by 1.9% on average. Its competing phases and elements may have used any of our builds. Put on one zero, their energies agreed within 0.13 meV per atom in nine of ten, but about one magnetic run in fifty ended in another state."}, "notes": ["DFT took every step of the relaxation. No distortion of lower symmetry was looked for, except any that an order of spins or orbitals brings, so the crystal may be unstable against one.", "The values with spin–orbit coupling rest on a further run, with no atom moved and the spins started along c. All the others leave it out. In our tests on six compounds, our DFT code and VASP differed by 0.01 eV per atom on average in the coupling's effect on the formation energy.", "The hull is built from a list of measured and predicted phases of these elements, in the same method. Most of those were relaxed by a learned potential and then loosely by DFT, which in a few left the potential's cell as it was.", "Without spin–orbit coupling, which lowers free atoms of Tl, Pb, Bi and Po, the cohesive energy is too high.", "The states at the Fermi level are averaged over about 0.1 eV.", "A label such as Tl1 counts that element's sites, in the structure's order.", "The formation energy is relative to hcp Tl, solid Br₂ and F₂ molecules.", "Our list of phases has no other structure of this formula, so none was compared.", "Without a U, r²SCAN+rVV10 can turn an insulating oxide or halide with moments into a metal.", "r²SCAN+rVV10 can give a metal moments that are too large, or that the real one lacks, and can choose the wrong order."], "caution": "Some of these results are doubtful; see the notes after them.", "structure": {"cell": {"a": 12.485, "b": 7.851, "c": 8.898, "beta": 129.22}, "sites": [["Tl", "2a", 0, 0, 0], ["Tl", "4b", 0.2384, 0.2543, 0.518], ["Br", "2a", 0.0296, 0, 0.3689], ["Br", "2a", 0.4396, 0, 0.6773], ["Br", "2a", 0.5351, 0, 0.352], ["Br", "4b", 0.2208, 0.2605, 0.2018], ["Br", "4b", 0.2771, 0.2507, 0.8505], ["F", "2a", 0.8779, 0, 0.6412]], "relaxed_in": "r²SCAN+rVV10", "before_relaxation": {"source": "a calculated one from the Alexandria database", "space_group": "Cm", "cell": {"a": 14.211, "b": 8.02, "c": 9.991, "beta": 133.58}, "sites": [["Tl", "2a", 0, 0, 0], ["Tl", "4b", 0.2376, 0.2563, 0.5101], ["Br", "2a", 0.0397, 0, 0.3495], ["Br", "2a", 0.422, 0, 0.6442], ["Br", "2a", 0.5467, 0, 0.3659], ["Br", "4b", 0.2028, 0.2757, 0.207], ["Br", "4b", 0.296, 0.2391, 0.8316], ["F", "2a", 0.8709, 0, 0.6427]]}}, "values": {"formation_energy_eV_per_atom": -0.719, "energy_above_hull_meV_per_atom": 79, "cohesive_energy_eV_per_atom": 2.38, "band_gap_eV": 0.0, "states_at_fermi_level_per_eV_per_atom": 0.23, "unenhanced_sommerfeld_coefficient_mJ_per_K2_per_mol_of_atoms": 0.54, "density_g_per_cm3": 5.86, "volume_Å3_per_atom": 30.71, "magnetic_order": "ferromagnetic", "kind_of_order_is_decided_in_this_method": false, "net_moment_μB_per_formula_unit": 0.87, "formation_energy_with_spin_orbit_eV_per_atom": -0.693, "band_gap_with_spin_orbit_eV": 0.0, "dimensions_of_bonding": 2, "is_polar": true, "nearest_neighbours_Å": {"Tl–F": 2.35, "Tl–Br": 2.68}, "neighbours": {"Tl1 and Tl2": "1 F at 2.35 to 2.52 Å and 5 Br at 2.68 to 3.06 Å [TlFBr₅ octahedron, angles 78 to 111°]", "Br1": "3 Tl (2 at 2.86 and 1 at 3.06 Å)", "Br2, Br3, Br4 and Br5": "2 Tl at 2.68 to 2.96 Å (87 to 93° apart)", "F": "3 Tl (2 at 2.35 and 1 at 2.52 Å)"}, "shortest_distances_of_other_pairs_Å": {"Tl–Tl": 3.86}, "lowest_mixture_of_other_formulas": [{"formula": "TlBr3", "space_group": "C2/m", "share_of_atoms": 0.751, "formation_energy_eV_per_atom": -0.577, "structure_is_by_analogy": true}, {"formula": "Tl2F5", "space_group": "P6_3mc", "share_of_atoms": 0.127, "formation_energy_eV_per_atom": -2.076, "structure_is_by_analogy": true}, {"formula": "Tl2Br3", "space_group": "C2/c", "share_of_atoms": 0.121, "formation_energy_eV_per_atom": -0.826, "structure_is_from": "the Materials Project"}], "energy_above_that_mixture_meV_per_atom": 79}, "notes_on_the_results": {"notes": ["Through its 5 Br and 1 F, each Tl shares edges with 4 Tl.", "The strongest bonds, judged by their lengths, form layers, and the shortest contact between those is Br–Br at 3.61 Å.", "Started from a learned potential's guess instead, DFT relaxes the crystal into another form, which isn't clearly lower.", "The magnetic order is undecided, since the lowest states are too close to rank with confidence.", "Its Fermi level lies about 0.6 eV above a gap of about 0.4 eV, with 1 electron between them for every 11 atoms.", "By the formula's charges, its Tl has a partly filled s shell, so in the real crystal those ions may split into two valences, and have no moments. In our tests the lowest forms of BaBiO₃, SrBiO₃ and BiO₂ had two Bi sites and no moments."]}, "run_times": {"relaxation_and_ground_state": ["The learned potential PET-MAD, first guess at the structure, which DFT may not use (11 atoms): 12 s on 4 vCPUs (Intel Xeon).", "Our DFT code, r²SCAN+rVV10 single point, 8 runs (11 atoms): from 16 s (72 k-points, light settings) to 27 s (3×3×3 k-mesh, spin-polarised) on 4 vCPUs (Intel Xeon), summing to 2.9 min.", "Our DFT code, r²SCAN+rVV10 single point, 19 runs (spin-polarised, light settings): from 7 s (22 atoms, 32 k-points) to 42 s (22 atoms, 36 k-points) on 16 vCPUs, summing to 4.5 min.", "Our DFT code, r²SCAN+rVV10 relaxation, 9 runs (11 atoms): from 7 s (45 k-points, 7 steps) to 79 s (5×5×5 k-mesh, spin-polarised, 8 steps) on 16 vCPUs, summing to 4.8 min.", "Our DFT code, r²SCAN+rVV10 single point with band energies, 2 runs (11 atoms, 294 k-points, spin-polarised): 62 s (bands at 59 k-points) and 70 s (bands at 213 k-points) on 16 vCPUs (Intel Xeon).", "Our DFT code, r²SCAN+rVV10 single point with density of states (11 atoms, 60 k-points, 480-point k-mesh for the density of states, spin-polarised): 56 s on 16 vCPUs (Intel Xeon).", "Our DFT code, r²SCAN+rVV10+SOC single point with density of states (11 atoms, 60 k-points, 480-point k-mesh for the density of states): 3.3 min on 16 vCPUs (Intel Xeon).", "Together these used 4.4 vCPU-hours."]}}